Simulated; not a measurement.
{"step": "Si–Si + HF → Si–F + H–Si", "site": "a vacancy of O", "place": "6.0 Å into the amorphous SiO₂ from interface 1, monoclinic HfO₂(001) under amorphous SiO₂", "stack": "monoclinic HfO₂(001) on amorphous SiO₂", "series": ["the reactions of one O vacancy (at O257, a vacancy of O) in a stack of monoclinic HfO₂(001) on amorphous SiO₂, by the reagent", "the step Si–Si + HF → Si–F + H–Si, at the O vacancy of amorphous SiO₂ in a stack of monoclinic HfO₂(001) on amorphous SiO₂, by its depth at interface 1, monoclinic HfO₂(001) under amorphous SiO₂"], "model": "The clean cell has 267 atoms and is 11.5 × 11.6 Å in the plane. It repeats 13 Å of monoclinic HfO₂ and 14 Å of amorphous SiO₂, with no vacuum. The periodic stack has 13 Å of monoclinic HfO₂(001), at its own lattice, and 14 Å of amorphous SiO₂, with two abrupt interfaces and no hydrogen. The glass was melted and quenched between the crystal's faces, with springs to keep the crystal whole, on the learned potential NEP89, and then annealed on the learned potential PET-MAD, while a restraint kept the layers from polarising along the normal. This one was chosen from 8 that r²SCAN relaxed, by their energies, gaps, built-in fields and odd coordinations. r²SCAN aged it by keeping whichever of 377 local disturbances lowered it, and relaxed its atoms and its period. It is one model of many possible local structures.", "method": "Plane-wave PAW DFT in our DFT code, with waves that fade out about a cutoff of 510 eV and end at 561, the one k-point (¼, ¼, ¼) and 0.01 eV of Gaussian smearing. A model of springs sketched routes for this step, with its possible partners and the sides from which they meet. A learned potential followed those, and proposed 2 routes. The meta-GGA r²SCAN took a single point at each one's top, and relaxed the ends of each, with all atoms free in a fixed lattice. It ran a climbing-image nudged elastic band of five inner images on 2 of them, and the one with about the lowest top is given, with a preference for the named bonds and for low ends. The screened hybrid HSE06 then relaxed that route's ends and band again. The values in the double range-separated hybrid HISS are single points on HSE06's structures. The values in r²SCAN+rVV10 and the GGA RPBE are single points on r²SCAN's structures. The periodic images of each stage's fitted dipole are removed by this study's own model of layered dielectrics. Every functional's start, top and end were solved with a search for lower electronic states. This is one step at one site of one model, and another mechanism can be lower. The energies have no vibrations, tunnelling or temperature.", "known_errors": "Against 10 measured activation energies of H₂'s reaction with dangling bonds and of the H's loss, with zero-point terms, HSE06 was 0.35 eV off on average (16% of their size). That missed our marks, but beat predicting no change between like cases. The others' mean misses were: HISS 0.36 eV (17%), r²SCAN 0.39 eV (18%). At the Si and Ge of a channel, its barriers counted from H₂ in the gas were on average 0.33 eV too low (21%), and its energies to free an H atom 0.48 eV too high (18%). Some of the measured barriers count from H₂ dissolved in the oxide, which could move that first error by 0.1 eV (6%) either way. Those are all in Si, SiGe, SiC or SiO₂, and no other material's, passivant's or step's energy was checked. In 162 cases drawn at random, a wider search from another seed found a top over 0.1 eV lower in r²SCAN for 11, by up to 1.05 eV (65% of its barrier). In 124 cases, VASP's r²SCAN barrier on the same structures differed by 0.01 eV on average (0.9%). A site alone was relaxed once from the clean stack's structure, with no search for lower forms. ", "conventions": "The reaction energy is the end's less the start's. Each is this route's own local minimum, with the reactants or the products side by side, and their lowest form can lie well under it. Atoms keep their numbers in the clean stack, but for added ones and the site's own H, which follow those, and z runs across the layers. Each near atom is given in one periodic image, so a bond may cross the cell's edge. An IAO charge is an atom's charge in our DFT code's intrinsic atomic orbitals.", "bonds_in_HSE06": {"broken": ["Si165–Si176", "F268–H269"], "formed": ["Si165–H269", "Si176–F268"]}, "barrier_eV": {"HSE06": 1.91, "HISS": 2.0, "r²SCAN": 1.73, "r²SCAN+rVV10": 1.71, "RPBE": 1.79}, "reverse_barrier_eV": {"HSE06": 2.84, "HISS": 3.1, "r²SCAN": 2.85, "r²SCAN+rVV10": 2.86, "RPBE": 2.58}, "reaction_energy_eV": {"HSE06": -0.93, "HISS": -1.1, "r²SCAN": -1.12, "r²SCAN+rVV10": -1.15, "RPBE": -0.79}, "eV over the neutral site alone and HF in the gas": {"start": {"HSE06": -0.11, "HISS": -0.15, "r²SCAN": -0.29, "r²SCAN+rVV10": -0.43, "RPBE": 0.15}, "top": {"HSE06": 1.8, "HISS": 1.85, "r²SCAN": 1.44, "r²SCAN+rVV10": 1.28, "RPBE": 1.93}, "end": {"HSE06": -1.04, "HISS": -1.25, "r²SCAN": -1.41, "r²SCAN+rVV10": -1.58, "RPBE": -0.64}}, "agreement_of_the_functionals": {"spread_of_the_barrier": "0.29 eV, or 15% of HSE06's barrier", "all_give_the_reaction_energy_one_sign": true}, "paths": {"HSE06": {"distance_along_it_angstrom": [0.0, 1.25, 1.88, 3.28, 4.44, 5.87, 7.42], "uncorrected_energy_eV": [0.0, 0.02, 0.09, 0.73, 1.91, -0.53, -0.93], "lengths_angstrom": {"Si165–Si176": [2.32, 2.33, 2.34, 2.45, 2.64, 3.02, 3.29], "Si165–H269": [3.78, 3.48, 3.22, 2.28, 1.73, 1.44, 1.46], "Si176–F268": [3.76, 3.45, 3.29, 2.96, 2.14, 1.61, 1.58], "F268–H269": [0.94, 0.94, 0.94, 0.94, 1.2, 2.05, 2.34]}}, "r²SCAN": {"distance_along_it_angstrom": [0.0, 1.17, 1.98, 3.22, 4.29, 5.47, 6.5], "uncorrected_energy_eV": [0.0, 0.29, 0.6, 1.73, -0.28, -1.02, -1.12], "lengths_angstrom": {"Si165–Si176": [2.33, 2.37, 2.44, 2.65, 2.93, 3.17, 3.3], "Si165–H269": [3.5, 2.84, 2.32, 1.72, 1.44, 1.45, 1.46], "Si176–F268": [3.46, 3.35, 3.03, 2.23, 1.64, 1.59, 1.59], "F268–H269": [0.95, 0.93, 0.94, 1.25, 1.89, 2.25, 2.36]}}}, "hydrogen's_vibrations_in_r²SCAN": {"moving_atoms_with_all_others_held": ["H269"], "harmonic_modes_per_cm": {"start": [645, 808, 3412], "top": ["762i", 848, 1801], "end": [831, 990, 2327]}, "zero_point_energy_to_add_eV": {"barrier": {"H": -0.137, "D": -0.097}, "reverse_barrier": {"H": -0.093, "D": -0.066}, "reaction_energy": {"H": -0.044, "D": -0.031}}}, "rates": {"about": "Estimates as (kT/h) exp(−barrier/kT), with any zero-point term above, and with no entropy or tunnelling. They are for atoms that already lie as at that end, so the supply of a reactant isn't in them. A barrier under 0.15 eV has none, nor has a path with no top between its ends, or an end that is held or that lies over a dip. The isotope ratio is from the harmonic partition functions of the modes above. An error of 0.1 eV is a factor of 18 at 125 °C, and of 6 at 400 °C.", "forward at 125 °C": {"log10_per_second": {"HSE06": -9.5, "HISS": -10.7, "r²SCAN": -7.2, "r²SCAN+rVV10": -7.0, "RPBE": -8.0}, "spread_in_decades": 3.7, "rate_over_that_with_D_for_every_moving_H": 3.6}, "forward at 400 °C": {"log10_per_second": {"HSE06": -0.1, "HISS": -0.8, "r²SCAN": 1.2, "r²SCAN+rVV10": 1.4, "RPBE": 0.8}, "spread_in_decades": 2.2, "rate_over_that_with_D_for_every_moving_H": 2.3}, "reverse at 125 °C": {"log10_per_second": {"HSE06": -21.9, "HISS": -25.1, "r²SCAN": -22.0, "r²SCAN+rVV10": -22.1, "RPBE": -18.6}, "spread_in_decades": 6.5, "rate_over_that_with_D_for_every_moving_H": 2.3}, "reverse at 400 °C": {"log10_per_second": {"HSE06": -7.4, "HISS": -9.4, "r²SCAN": -7.5, "r²SCAN+rVV10": -7.6, "RPBE": -5.5}, "spread_in_decades": 3.9, "rate_over_that_with_D_for_every_moving_H": 1.8}}, "electrons_in_HSE06": {"gap of monoclinic HfO₂, eV": 5.68, "start": {"iao_charges": {"F268": -0.52, "H269": 0.46, "Si176": 1.36, "Si165": 1.41}, "localised orbitals over the valence edge of monoclinic HfO₂": [{"eV": 0.45, "spin": "both", "filling": 1.0, "largest_shares": {"Si176": 0.24, "Si165": 0.23, "O221": 0.1, "O201": 0.09}}]}, "top": {"iao_charges": {"F268": -0.57, "H269": 0.15, "Si176": 1.61, "Si165": 1.5}, "localised orbitals over the valence edge of monoclinic HfO₂": [{"eV": 0.7, "spin": "both", "filling": 1.0, "largest_shares": {"F268": 0.25, "H269": 0.21, "Si165": 0.12, "O201": 0.08}}]}, "end": {"iao_charges": {"F268": -0.55, "H269": -0.19, "Si176": 1.89, "Si165": 1.58}}}, "ends_in_HSE06": {"start": [{"atom": "F268", "bonds_angstrom": {"H269": 0.937}}, {"atom": "H269", "bonds_angstrom": {"F268": 0.937}}, {"atom": "Si176", "bonds_angstrom": {"O201": 1.63, "O222": 1.631, "O210": 1.642, "Si165": 2.325}, "bond_angles_degrees": [95.4, 105.9, 106.5, 111.5, 113.7, 123.5]}, {"atom": "Si165", "bonds_angstrom": {"O246": 1.614, "O231": 1.628, "O221": 1.646, "Si176": 2.325}, "bond_angles_degrees": [92.3, 109.4, 109.6, 110.2, 112.2, 122.0]}], "end": [{"atom": "F268", "bonds_angstrom": {"Si176": 1.583}}, {"atom": "H269", "bonds_angstrom": {"Si165": 1.459}}, {"atom": "Si176", "bonds_angstrom": {"F268": 1.583, "O210": 1.585, "O201": 1.589, "O222": 1.627}, "bond_angles_degrees": [102.9, 108.1, 109.0, 110.8, 112.2, 113.2]}, {"atom": "Si165", "bonds_angstrom": {"H269": 1.459, "O246": 1.62, "O221": 1.629, "O231": 1.635}, "bond_angles_degrees": [104.1, 108.9, 109.1, 110.4, 110.8, 113.5]}]}, "near_atoms_in_HSE06_angstrom": {"start": {"H269": [2.23, -1.16, 0.22], "F268": [2.4, -2.02, -0.09], "Si176": [0.83, 1.25, 0.89], "Si165": [-0.73, 0.97, -0.81], "O231": [-0.2, -0.16, -1.85], "O222": [0.11, 1.57, 2.32], "O246": [-2.3, 0.75, -0.5], "O210": [2.03, 0.18, 1.21], "O201": [1.55, 2.55, 0.22], "Si186": [-0.47, -1.62, -2.46], "O221": [-0.49, 2.5, -1.37], "O192": [-1.66, -2.31, -1.62], "O198": [0.01, -1.01, 2.98], "Si156": [-0.19, 0.52, 3.51], "Si167": [1.01, 3.14, -1.21], "O218": [0.87, -2.52, -2.57], "O225": [-1.14, -3.38, 0.66], "Si175": [-3.81, 1.19, -0.14], "Si154": [3.08, -0.11, 2.45], "O199": [1.77, 2.63, -2.52], "Si168": [1.09, -2.16, 3.37], "O236": [2.56, -1.5, 3.14], "O224": [0.72, -3.45, 2.51], "O250": [-4.5, 0.1, 0.82], "O254": [-3.77, 2.61, 0.61], "Si151": [1.82, -3.82, -2.78], "O140": [5.0, -0.44, -0.83], "O261": [2.16, -4.46, -1.35], "O150": [3.04, 1.15, 3.48], "O147": [4.53, -0.25, 1.81], "O194": [-2.84, 2.24, -3.96], "Si185": [5.58, -0.74, 0.67]}, "top, those over 0.1 Å from the start": {"H269": [0.0, 0.0, 0.0], "F268": [0.58, -0.96, 0.41], "Si176": [0.99, 1.1, 0.83], "Si165": [-0.84, 1.07, -1.07], "O231": [-0.33, 0.03, -2.21], "O222": [0.04, 1.39, 2.12], "O246": [-2.39, 0.86, -0.72], "O210": [2.37, 0.48, 1.34], "O201": [1.51, 2.43, 0.06], "O221": [-0.54, 2.62, -1.43], "O192": [-1.56, -2.17, -1.48], "O198": [-0.02, -1.08, 3.07], "O218": [0.91, -2.39, -2.58], "Si154": [3.24, -0.08, 2.56], "O199": [1.69, 2.71, -2.65], "O250": [-4.45, 0.06, 0.75], "O261": [2.1, -4.36, -1.31], "O150": [3.27, 1.09, 3.7], "O147": [4.7, -0.32, 1.95]}, "end, those over 0.1 Å from the start": {"H269": [-1.13, 0.91, 0.26], "F268": [0.85, -0.34, 0.22], "Si176": [1.25, 1.03, 0.89], "Si165": [-1.32, 1.17, -1.16], "O231": [-0.51, 0.07, -2.06], "O222": [0.23, 1.39, 2.11], "O246": [-2.92, 1.12, -1.37], "O210": [2.68, 0.74, 1.49], "O201": [1.38, 2.23, -0.15], "Si186": [-0.56, -1.5, -2.44], "O221": [-0.74, 2.66, -1.5], "O192": [-1.67, -2.19, -1.5], "Si156": [-0.08, 0.48, 3.41], "Si167": [0.81, 3.11, -1.38], "O218": [0.84, -2.36, -2.47], "Si175": [-4.16, 1.31, -0.34], "Si154": [3.42, -0.08, 2.66], "O199": [1.46, 2.79, -2.82], "O250": [-4.46, -0.03, 0.51], "O254": [-3.84, 2.53, 0.65], "Si151": [1.71, -3.72, -2.73], "O140": [4.79, -0.56, -0.78], "O261": [2.03, -4.42, -1.31], "O150": [3.46, 0.97, 3.9], "O147": [4.85, -0.39, 2.0], "Si185": [5.6, -0.84, 0.63]}}, "other_routes_in_r²SCAN": ["Its top lies 0.15 eV under the given one's, and in it Si165–F268 also forms, Si176–H269 also forms, Si176–F268 doesn't change as named and Si165–H269 doesn't change as named."], "run_times": ["r²SCAN relaxation in our DFT code (267 atoms): 128 s on 16 vCPUs (AMD EPYC).", "r²SCAN single point with a search for lower states in our DFT code, 5 runs (266 to 268 atoms): 174 to 415 s each on 32 vCPUs (AMD EPYC, Intel Xeon).", "sketches of the reaction's routes from a model of springs: 5 s on 2 vCPUs (AMD EPYC).", "searches for saddles and their ends with a learned potential, and not DFT (268 atoms): 78 s on one shared H100.", "r²SCAN single point in our DFT code, 2 runs (268 atoms): 213 to 236 s each on 16 vCPUs (AMD EPYC 9755, Intel Xeon Platinum 8259CL).", "r²SCAN relaxation of a reaction's end in our DFT code, 5 runs (266 to 268 atoms): 184 to 535 s each on 16 vCPUs (AMD EPYC, AMD EPYC 9755, Intel Xeon).", "r²SCAN elastic band in our DFT code, 2 runs (268 atoms): 1,063 to 1,557 s each on 32 vCPUs (AMD EPYC, Intel Xeon).", "HSE06 relaxation in our DFT code (267 atoms): 445 s on 32 vCPUs (AMD EPYC).", "HSE06 single point with a search for lower states in our DFT code (267 atoms): 61 s on one H200.", "HSE06 relaxation of a reaction's end in our DFT code, 2 runs (268 atoms): 363 to 652 s each on 32 vCPUs (AMD EPYC, Intel Xeon).", "HSE06 elastic band in our DFT code (268 atoms): 4,701 s on 60 vCPUs (AMD EPYC).", "HSE06 single point with a search for lower states in our DFT code, 2 runs (268 atoms): 1,341 to 1,950 s each on 32 vCPUs (AMD EPYC).", "HSE06 single point with a search for lower states in our DFT code, 2 runs (266 to 268 atoms): 63 to 64 s each on one H100.", "HSE06 relaxation of a reaction's end in our DFT code (266 atoms): 21 s on one H100.", "HISS single point with a search for lower states in our DFT code, 3 runs (268 atoms): 1,528 to 2,687 s each on 32 vCPUs (AMD EPYC, Intel Xeon).", "HISS single point with a search for lower states in our DFT code (267 atoms): 89 s on one H200.", "HISS single point with a search for lower states in our DFT code (266 atoms): 81 s on one H100.", "RPBE single point with a search for lower states in our DFT code, 5 runs (266 to 268 atoms): 93 to 225 s each on 32 vCPUs (AMD EPYC, AMD EPYC 9755, Intel Xeon).", "r²SCAN+rVV10 single point with a search for lower states in our DFT code, 5 runs (266 to 268 atoms): 139 to 408 s each on 32 vCPUs (AMD EPYC, Intel Xeon).", "r²SCAN displacements of hydrogen in our DFT code, 3 runs (268 atoms): 305 to 410 s each on 16 vCPUs (AMD EPYC)."]}